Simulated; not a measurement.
{"formula": "Sc2MgIr3", "space_group": "Cmmm", "property": "Bader charges", "method": {"name": "r²SCAN, with Bader's analysis of the density", "program": "our DFT code", "known_error": "In our tests on over 100 crystals, our DFT code's and VASP's mean charges of an element differed by 0.01 e in the median, and by about 0.3 e at most, in perchlorates, where our DFT code's match a calculation with all the electrons."}, "notes": ["Sites are numbered by element in the order of the structure's list, and are given only where an element's atoms differ by 0.05 e or more.", "A Bader charge is not an oxidation state: in a salt it's usually smaller, and in an alloy it also counts how the atoms share the space.", "Our own script averages the atoms' charges, and gives any maximum of the density on a bond between two like atoms of a non-metal or metalloid to those atoms.", "Electrons between the atoms, as in an electride, count as an atom's unless the density has a maximum there.", "The values leave out spin–orbit coupling."], "structure": {"cell": {"a": 4.469, "b": 13.38, "c": 3.198}, "sites": [["Sc", "4i", 0, 0.3365, 0], ["Mg", "2a", 0, 0, 0], ["Ir", "2c", 0.5, 0, 0.5], ["Ir", "4j", 0, 0.167, 0.5]], "relaxed_in": "r²SCAN", "starting_structure": "a calculated one from the Alexandria database"}, "values": {"mean_charges_e": {"Sc": 1.62, "Mg": 1.62, "Ir": -1.62}, "charges_of_unlike_sites_e": {"Ir1": -1.68, "Ir2": -1.59}, "mean_basin_volumes_Å3": {"Sc": 9.2, "Mg": 5.0, "Ir": 24.0}}, "ground_state": {"method": "r²SCAN", "program": "our DFT code", "energy_above_hull_meV_per_atom": 0, "magnetic_order": "none"}, "run_times": {"this_property": ["Our DFT code, r²SCAN single point with Bader charges (6 atoms, 936 k-points): 16 s on 4 vCPUs (AMD EPYC)."]}}